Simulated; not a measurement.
{"formula": "Na5Nd4Si4O16F", "space_group": "I-4", "property": "self-trapping of a carrier as a small polaron", "of": {"carrier": "electron"}, "method": {"name": "r²SCAN supercell at one k-point, searched from several distortions in PBEsol, with the carrier's self-interaction avoided by taking its energy from an orbital of the distorted, neutral cell and its forces from a run with a twentieth of it, and corrected for the cell's size", "program": "VASP 6.6.1, with our DFT code for the permittivities, and pydefect 0.10.1 for the correction", "known_error": "In 34 cases in oxides and halides, of which only three were free holes, it agreed with measurement on whether a carrier traps itself."}, "notes": ["A starting distortion around a single atom was calculated for Nd and Na, and for no other element. The 4f shell of Nd is frozen, so the electron can't go into it here. If it does in the real crystal, it is trapped more deeply.", "The remaining notes are on the crystal's structure and ground state.", "Nd is calculated as trivalent, with its 4f electrons held in the core, so their moment and levels are left out. Its PAW file is pslibrary's, regenerated with an added f projector that was set by agreement with VASP.", "The gap in r²SCAN is usually too narrow, but the 4f levels that are left out, above all Pr's and Tb's, can really lie inside a wide gap, and make the real one narrower still."], "structure": {"cell": {"a": 11.922, "c": 5.483}, "sites": [["Na", "2a", 0, 0, 0], ["Na", "8g", 0.0887, 0.3944, 0.4849], ["Nd", "8g", 0.1171, 0.8159, 0.4788], ["Si", "8g", 0.1016, 0.2476, 0.9905], ["O", "8g", 0.0362, 0.2155, 0.7396], ["O", "8g", 0.0464, 0.184, 0.2231], ["O", "8g", 0.106, 0.3835, 0.0293], ["O", "8g", 0.2021, 0.7697, 0.0532], ["F", "2b", 0, 0, 0.5]], "relaxed_in": "r²SCAN", "starting_structure": "a calculated one from the Materials Project"}, "values": {"trapping_energy_eV": 0.0}, "ground_state": {"method": "r²SCAN", "program": "our DFT code", "energy_above_hull_meV_per_atom": 0, "magnetic_order_without_4f_moments": "none"}, "notes_on_the_results": {"notes": ["The supercell has 90 atoms, and its images lie 11.8 Å apart. In that cell, at one mean-value k-point, away from Γ, VASP relaxed four starting distortions with PBEsol, and then with r²SCAN the lowest that stayed localised and the likeliest that didn't. In r²SCAN, at that k-point, the undistorted cell's lowest empty orbital is 44% on O, 26% on Nd and 25% on Na, counting only what lies within spheres about the atoms, which would miss much of it if it is s-like. The electron's level is the energy of the lowest empty orbital of the distorted, neutral cell.", "A localised electron is only metastable, and costs 0.01 eV more than a free one at the conduction-band bottom. So the trapping energy is given as 0, though that cost is within this method's error. Its level lies 1.11 eV below that edge, and the distortion costs 1.12 eV.", "74% of its orbital is on one Nd. The Nd's 7 bonds to O, of 2.35 to 2.61 Å, change by between −0.01 and +0.12 Å, and its bond to F, of 2.60 Å, shortens by 0.02 Å.", "These energies already include pydefect's correction for the cell's small size, mostly for the ions' polarisation beyond it. It lowers the electron's energy by 0.45 eV and deepens its level by 0.92 eV, but those parts depend on the supercell, and only the totals belong to the crystal. The correction uses a high-frequency permittivity of 3.0, and a static permittivity of 10.3 to 16.3 by axis."]}, "run_times": {"this_property": ["Our DFT code, r²SCAN single point (30 atoms, 24 k-points): 17 s on 4 vCPUs (AMD EPYC).", "Our DFT code, r²SCAN DFPT Γ-point phonons, permittivity and Born charges with their ground state (30 atoms, 24 k-points): 16 min on 16 vCPUs (AMD EPYC).", "pydefect, finite-size charge corrections, 4 runs: 3 to 4 s each on 4 vCPUs (AMD EPYC), summing to 14 s."]}}